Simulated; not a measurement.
{"formula": "Rb3CaCd2F9", "space_group": "P-3m1", "property": "spin–orbit splittings at the band edges", "method": {"name": "r²SCAN with spin–orbit coupling", "program": "dft", "known_error": "In our tests on 11 semiconductors with no atom heavier than tellurium, r²SCAN's split-off energies were typically 5% under the measured ones (in Carrier and Wei, arXiv:cond-mat/0403409), while its gaps are usually too narrow, and its spin splittings have had only one test against measurement (Sakano et al., arXiv:1205.3005)."}, "notes": ["The bands, and so the gap, were made self-consistent with spin–orbit coupling, with no atom moved.", "The crystal has an inversion, which with time reversal keeps every level twofold, so no band's spins are split.", "The remaining notes are on the crystal's structure and ground state.", "The gap of a halide in r²SCAN is typically 25 to 35% too narrow, by our tests."], "structure": {"cell": {"a": 6.258, "c": 7.669}, "sites": [["Rb", "1a", 0, 0, 0], ["Rb", "2d", "1/3", "2/3", 0.3276], ["Ca", "1b", 0, 0, 0.5], ["Cd", "2d", "1/3", "2/3", 0.8326], ["F", "3e", 0.5, 0, 0], ["F", "6i", 0.1666, 0.8334, 0.6676]], "relaxed_in": "r²SCAN", "starting_structure": "a calculated one from the Alexandria database"}, "values": {"r²SCAN_gap_without_the_coupling_eV": 5.04, "r²SCAN_gap_with_the_coupling_eV": 5.04, "valence_top_at": "L", "conduction_bottom_at": "Γ", "valence_spin_splitting_meV": 0, "valence_spin_splitting_coefficient_α_eV_Å": 0, "conduction_spin_splitting_meV": 0, "conduction_spin_splitting_coefficient_α_eV_Å": 0}, "ground_state": {"method": "r²SCAN", "program": "dft", "energy_above_hull_meV_per_atom": 0, "magnetic_order": "none"}, "notes_on_the_results": {"notes": ["Without the coupling, neither edge is a threefold level that lies clear of the other bands, so no split-off energy is given."]}, "run_times": {"this_property": ["r²SCAN+SOC single point with band energies (15 atoms, 36 k-points, with a search for the band edges over many further k-points): 8 s on 16 vCPUs (AMD EPYC)."]}}